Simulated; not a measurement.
{"formula": "LaP7", "space_group": "P2_1/c", "property": "Seebeck coefficient against doping and temperature", "of": {"carriers": "electrons"}, "method": {"name": "Boltzmann equation at a constant relaxation time, on HSE06's bands with spin–orbit coupling, as our own script fitted them to its levels and r²SCAN's", "program": "The DFT code and BoltzTraP2 26.3.1", "known_error": "In our only tests with gaps over 1 eV in r²SCAN, on three oxides and TiCoSb, whose gaps reach 2.2 eV, it fell short of all 14 measured coefficients, typically by a third. Our checks add no k-points between the lines that a note describes, so a value can occasionally be off by several times what they show, above all where many bands cross near an edge, as in a supercell."}, "notes": ["Each mass is that of one parabolic band with as many electrons and the same conductivity or Seebeck coefficient.", "The values without an axis are for grains of all orientations side by side. In so low a symmetry the axes are the conductivity's principal ones, which are found anew at each doping and temperature.", "While one sign of carrier conducts, the coefficient depends on how the relaxation time changes with energy, and not on its length. The second set of values has scattering in proportion to the density of states, which in doped crystals missed measurements by more, nearly always falling short, and sometimes had the wrong sign.", "The highest power factor is sought among the dopings of 10¹⁷ to 10²¹ per cm³ that give the coefficient the carriers' own sign, and leave the Fermi level within 0.5 eV of the gap.", "Doping only moves the Fermi level in the static crystal's bands, which is crude at 10²¹ per cm³. Phonon drag and polarons are left out, and whether the crystal can be so doped or so heated isn't calculated."], "structure": {"cell": {"a": 7.047, "b": 11.763, "c": 10.342, "beta": 129.55}, "sites": [["La", "4e", 0.1136, 0.1511, 0.2159], ["P", "4e", 0.1629, 0.0113, 0.5089], ["P", "4e", 0.2682, 0.6002, 0.6802], ["P", "4e", 0.2874, 0.7195, 0.2493], ["P", "4e", 0.2966, 0.6613, 0.0493], ["P", "4e", 0.3146, 0.0353, 0.9094], ["P", "4e", 0.3163, 0.189, 0.0286], ["P", "4e", 0.3621, 0.1136, 0.7375]], "relaxed_in": "r²SCAN", "starting_structure": "a calculated one from the Materials Project"}, "values": {"net_doping_per_cm3": [1e+18, 1e+19, 1e+20, 1e+21], "seebeck_coefficient_microvolt_per_K": {"300 K": [-544, -346, -155, -41], "600 K": [-625, -427, -233, -73], "900 K": [-670, -473, -277, -97]}, "seebeck_coefficient_with_scattering_by_density_of_states_microvolt_per_K": {"300 K": [-521, -323, -127, -23], "600 K": [-585, -387, -192, -51], "900 K": [-630, -432, -237, -72]}, "seebeck_coefficient_by_axis_microvolt_per_K": {"best conducting": {"300 K": [-540, -343, -153, -35], "600 K": [-619, -421, -228, -65], "900 K": [-662, -465, -269, -87]}, "second": {"300 K": [-552, -354, -156, -52], "600 K": [-651, -453, -258, -87], "900 K": [-693, -498, -301, -111]}, "third": {"300 K": [null, null, -173, -65], "600 K": [-636, -438, -245, -102], "900 K": [-690, -498, -303, -132]}}, "conductivity_over_relaxation_time_1e18_per_ohm_m_s": {"300 K": [0.035, 0.35, 3.4, 28], "600 K": [0.032, 0.32, 3.2, 27], "900 K": [0.03, 0.3, 2.9, 25]}, "conductivity_over_relaxation_time_by_axis_1e18_per_ohm_m_s": {"best conducting": {"300 K": [0.084, 0.83, 8.1, 62], "600 K": [0.076, 0.75, 7.3, 57], "900 K": [0.068, 0.67, 6.6, 53]}, "second": {"300 K": [0.011, 0.11, 1.1, 13], "600 K": [0.011, 0.11, 1.1, 12], "900 K": [0.012, 0.12, 1.2, 12]}, "third": {"300 K": [null, null, 1.1, 9.9], "600 K": [0.011, 0.11, 1.0, 10], "900 K": [0.011, 0.11, 1.1, 11]}}, "undoped_seebeck_coefficient_microvolt_per_K": {"900 K": -358}, "undoped_seebeck_coefficient_with_scattering_by_density_of_states_microvolt_per_K": {"900 K": -662}, "undoped_seebeck_coefficient_by_axis_microvolt_per_K": {"best conducting": {"900 K": -609}, "second": {"900 K": 203}, "third": {"900 K": null}}, "undoped_conductivity_over_relaxation_time_1e18_per_ohm_m_s": {"900 K": 0.0019}, "undoped_conductivity_over_relaxation_time_by_axis_1e18_per_ohm_m_s": {"best conducting": {"900 K": 0.0037}, "second": {"900 K": 0.0012}, "third": {"900 K": 0.00093}}, "undoped_carriers_of_each_sign_per_cm3": {"900 K": 4.6e+16}, "fermi_level_above_the_conduction_band_bottom_eV": {"300 K": [-0.11, -0.05, 0.03, 0.22], "600 K": [-0.26, -0.14, -0.01, 0.21], "900 K": [-0.44, -0.26, -0.07, 0.2]}, "conductivity_mass_in_electron_masses": {"300 K": [0.81, 0.81, 0.82, 1.0], "600 K": [0.87, 0.87, 0.89, 1.1], "900 K": [0.94, 0.95, 0.96, 1.1]}, "seebeck_mass_in_electron_masses": {"300 K": [1.5, 1.5, 1.4, 1.4], "600 K": [1.4, 1.4, 1.4, 1.3], "900 K": [1.3, 1.3, 1.3, 1.2]}, "highest_power_factor_over_relaxation_time_1e10_W_per_m_K2_s": {"300 K": 8.3, "600 K": 20, "900 K": 30}, "doping_at_that_power_factor_per_cm3": {"300 K": 1e+20, "600 K": 3e+20, "900 K": 4e+20}, "seebeck_coefficient_at_that_power_factor_microvolt_per_K": {"300 K": -152, "600 K": -149, "900 K": -166}, "gap_of_these_bands_eV": 1.43}, "ground_state": {"method": "r²SCAN", "program": "dft", "energy_above_hull_meV_per_atom": 0, "magnetic_order": "none"}, "notes_on_the_results": {"notes": ["The bands are r²SCAN's, corrected by a fit to HSE06's own levels at 46 k-points. Near the edges the fit misses a point that is left out of it by about 7 meV, on average.", "The bands have a gap of 1.43 eV, against a gap of 1.06 eV in r²SCAN with spin–orbit coupling. HSE06 places f bands only roughly, so these results would be unreliable if the narrow f bands of La lay near a band edge, which this calculation doesn't tell.", "Within 0.3 eV of their bottom, the conduction bands have minima at the zone-boundary point k = (0.5, 0, 0) (one valley). Here k is in the reciprocal axes of the conventional cell. Valleys with a barrier of under 15 meV between them count as one. Where two bands cross, the interpolation can make the crossing look like a valley.", "The sums count the calculated bands' states within 1.2 eV of the band edges, with BoltzTraP2's limit on the Fermi function's argument (fd._FD_XMAX) set to 60. For the second set, our script finds the mean squared velocity at each energy in bins of 0.005 meV, on up to eight randomly shifted k-meshes.", "BoltzTraP2 interpolated the bands from 534 k-points that symmetry leaves distinct, and misses further points near the edges by about 2 meV. The crystal's lattice planes lie up to 11.8 Å apart, so each k-point near a band edge was put on a line of 12 across the zone, at right angles to those planes. As a check, the sums were repeated with lines of half as many, and with a Fourier series that is smoother from one line to the next, each time with other random shifts. That changes the given tables of Seebeck coefficients and conductivities by 4% or less, with a coefficient's size taken as at least 86 μV/K and at most 500. Any that it changes by over 5%, or doesn't give, is null, as is an axis's coefficient wherever its conductivity is. So is any mass or power factor that rests on one, or itself changes by over 10%, or whose best doping isn't settled.", "The undoped values hang on the gap, and the coefficient above all on the assumption that electrons and holes have the same relaxation time. At 900 K they hold only for a perfect crystal, since a real one's defects can outnumber so few carriers. At 300 and 600 K so few carriers cross the gap that they aren't given.", "The remaining notes are on the crystal's structure and ground state.", "At its size, the gap in r²SCAN is typically 20 to 40% too narrow, by our tests, and can be under half the real one."]}, "run_times": {"this_property": ["r²SCAN+SOC single point with band energies, 8 runs (32 atoms, 18 k-points): from 26 s (bands at 4 k-points) to 2.1 min (bands at 64 k-points) on 16 vCPUs (AMD EPYC), summing to 10 min.", "Gaussian-process model of a hybrid's correction to the bands, 4 runs: 2 to 3 s each on 4 vCPUs (AMD EPYC), summing to 10 s.", "HSE06+SOC single point with band energies, 4 runs (32 atoms, 6 k-points, light settings): from 2.4 min (bands at 9 k-points) to 2.8 min (bands at 12 k-points) on 32 vCPUs (AMD EPYC), summing to 10 min.", "r²SCAN+SOC single point with band energies, 4 runs (32 atoms, 18 k-points): from 89 s to 3.4 min (both of those: bands at 55 k-points) on 16 vCPUs (Intel Xeon), summing to 8.3 min.", "BoltzTraP2, band interpolation and Boltzmann transport, 3 runs (32 atoms, 18 bands): from 10 s (534 irreducible k-points) to 12 s (383 irreducible k-points) on 4 vCPUs (AMD EPYC), summing to 32 s.", "BoltzTraP2, band interpolation and search for valleys (32 atoms, 18 bands, 318 irreducible k-points): 3 s on 4 vCPUs (AMD EPYC).", "Together these used 11 vCPU-hours."]}}